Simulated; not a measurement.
{"material": "amorphous Ti₀.₆Ta₀.₄O₂.₂ on Si", "family": "amorphous insulators on silicon, germanium and other cubic channels", "design": {"channel": "Si", "host": "Ti", "guest": "Ta", "share": 0.4, "nitrogen": 0}, "what": "one periodic stack of amorphous Ti₀.₆Ta₀.₄O₂.₂ and Si(001), with two interfaces", "formula": "Ta14Ti21O93Si88", "method": "A stack is periodic, with two abrupt interfaces on Si(001), and has no native oxide, interlayer, hydrogen or fixed charge. The insulator has just enough extra anions to take the electrons of the faces' cut bonds. The insulator was melted and quenched between the faces by the learned potential PET-MAD, with every mass set to 25 u, under restraints that keep the channel whole, its back bonds free of anions, the anions apart and the film unpolarised. Then r²SCAN relaxed it for up to about eight steps at one k-point, with the channel's inner planes held, and lined up the two sides by the potentials at their atoms. The insulator's edges are medians over 6 cells of the glass alone, which PET-MAD quenched and r²SCAN relaxed. They are from PBE0 with 1/ε∞ of exact exchange, in one snapshot of PET-MAD's zero-point and 300 K vibrations. The channel's edges are HSE06's at r²SCAN's lattice, with the valence edge raised as spin–orbit coupling raises r²SCAN's. The code is our DFT code, but for the channel's lattice and spin–orbit shift and the glass's ε∞, which are VASP's.", "check_against_measurements": {"summary": "This method failed its check, against internal photoemission from one group on 12 channels and photoemission from seven groups on silicon. Between channels, a change in the insulator's conduction edge over the channel's valence edge was 0.68 eV off (root mean square), where 0.5 was allowed and predicting no change gives 0.70. A change of insulator was 0.69 eV off for electrons, against 0.64, and 0.87 for holes, against 0.92. Without silica, both were about twice as far off as predicting no change. Against internal photoemission, the conduction edges of insulators other than silica lay 0.5 eV too low on silicon, on average, and 0.5 eV too high on germanium. Barriers for holes were 0.7 eV too high on average, and Al₂O₃'s and HfO₂'s on silicon 0.9 to 2.3 eV too high. Nine of the alloy channels weren't compared, SiGe among them. The channel's gap, which the barrier for electrons subtracts, is unchecked, as are the density, the permittivity and the bonds.", "properties": {}}, "caveats": ["The potential feels no long-range field, and it sets where the ions near the interface end up, and so the interface's dipole. Melting eight pairs again in r²SCAN moved their mean barriers by up to 0.7 eV, and the standard errors leave that out.", "A stack has a gap if r²SCAN gives it over 0.3 eV at its one k-point. The others are averaged in, and the mean is unsound if they are the majority.", "By our own rule, a cell is partly crystallised if its cations' strongest Bragg peak is over half a perfect crystal's. Glassy ones have 0.15 to 0.4 of it, and some lie between.", "The hybrid's gaps of these glasses can miss those of real films by about 2 eV either way. Silica's is 9.9 eV against a measured 8.9 (Afanas'ev and Stesmans, 2000)."], "against_photoemission": "This very pair wasn't compared. In the check's TiO₂ on Si, the barrier for holes is 1.13 eV above one group's measured value. This design may miss by another amount.", "this_stack": {"electron_barrier_ev": null, "hole_barrier_ev": null, "r2scan_gap_at_one_k_point_ev": 0.082}, "mean_of_all_stacks": {"electron_barrier_ev": null, "hole_barrier_ev": null, "percent_with_a_gap": 40.0}, "partly_crystallised": false, "strongest_bragg_peak_of_the_cations": 0.222, "mean_atom_of_the_channel_faces": {"bonds_to_insulator_anions": 2.0, "bonds_to_insulator_cations": 0.0, "bonds_along_the_face": 0.0, "share_with_under_four_bonds": 0.0}, "largest_force_left_ev_angstrom": 0.247, "quench_ps": 13.8, "structure_from_learned_potential": {"lattice_angstrom": [[10.88, 0.0, 0.0], [0.0, 10.88, 0.0], [0.0, 0.0, 32.284]], "sites_fractional": [["Si", 0.9834, 0.9758, 0.4214], ["Si", 0.2621, 0.2725, 0.4301], ["Si", 0.9722, 0.4761, 0.4271], ["Si", 0.2572, 0.7793, 0.4199], ["Si", 0.4653, 0.9802, 0.4172], ["Si", 0.7635, 0.2695, 0.4184], ["Si", 0.4732, 0.4803, 0.43], ["Si", 0.7712, 0.7741, 0.4177], ["Si", 0.1245, 0.3778, 0.3845], ["Si", 0.3617, 0.1323, 0.3806], ["Si", 0.1207, 0.878, 0.3753], ["Si", 0.3692, 0.6226, 0.3845], ["Si", 0.615, 0.3805, 0.3815], ["Si", 0.8766, 0.124, 0.3804], ["Si", 0.6203, 0.877, 0.3787], ["Si", 0.8772, 0.6228, 0.3806], ["Si", 0.0037, 0.2511, 0.3391], ["Si", 0.2478, 0.0043, 0.3361], ["Si", 0.9988, 0.7455, 0.3364], ["Si", 0.2475, 0.5003, 0.3396], ["Si", 0.4971, 0.2495, 0.3384], ["Si", 0.7494, 0.0015, 0.3374], ["Si", 0.4965, 0.7444, 0.3388], ["Si", 0.7467, 0.5007, 0.3384], ["Si", 0.125, 0.125, 0.2949], ["Si", 0.375, 0.375, 0.2949], ["Si", 0.125, 0.625, 0.2949], ["Si", 0.375, 0.875, 0.2949], ["Si", 0.625, 0.125, 0.2949], ["Si", 0.875, 0.375, 0.2949], ["Si", 0.625, 0.625, 0.2949], ["Si", 0.875, 0.875, 0.2949], ["Si", 0.0, 0.0, 0.2528], ["Si", 0.25, 0.25, 0.2528], ["Si", 0.0, 0.5, 0.2528], ["Si", 0.25, 0.75, 0.2528], ["Si", 0.5, 0.0, 0.2528], ["Si", 0.75, 0.25, 0.2528], ["Si", 0.5, 0.5, 0.2528], ["Si", 0.75, 0.75, 0.2528], ["Si", 0.125, 0.375, 0.2106], ["Si", 0.375, 0.125, 0.2106], ["Si", 0.125, 0.875, 0.2106], ["Si", 0.375, 0.625, 0.2106], ["Si", 0.625, 0.375, 0.2106], ["Si", 0.875, 0.125, 0.2106], ["Si", 0.625, 0.875, 0.2106], ["Si", 0.875, 0.625, 0.2106], ["Si", 0.0, 0.25, 0.1685], ["Si", 0.25, 0.0, 0.1685], ["Si", 0.0, 0.75, 0.1685], ["Si", 0.25, 0.5, 0.1685], ["Si", 0.5, 0.25, 0.1685], ["Si", 0.75, 0.0, 0.1685], ["Si", 0.5, 0.75, 0.1685], ["Si", 0.75, 0.5, 0.1685], ["Si", 0.125, 0.125, 0.1264], ["Si", 0.375, 0.375, 0.1264], ["Si", 0.125, 0.625, 0.1264], ["Si", 0.375, 0.875, 0.1264], ["Si", 0.625, 0.125, 0.1264], ["Si", 0.875, 0.375, 0.1264], ["Si", 0.625, 0.625, 0.1264], ["Si", 0.875, 0.875, 0.1264], ["Si", 0.999, 0.0046, 0.0831], ["Si", 0.2457, 0.2505, 0.0848], ["Si", 0.9964, 0.5057, 0.083], ["Si", 0.245, 0.7508, 0.084], ["Si", 0.5017, 0.0015, 0.0863], ["Si", 0.7468, 0.2516, 0.0835], ["Si", 0.4972, 0.504, 0.0849], ["Si", 0.7511, 0.7476, 0.0846], ["Si", 0.1188, 0.3742, 0.0428], ["Si", 0.377, 0.1253, 0.0458], ["Si", 0.1223, 0.8768, 0.0411], ["Si", 0.3717, 0.6271, 0.0426], ["Si", 0.6193, 0.38, 0.0428], ["Si", 0.873, 0.1294, 0.0402], ["Si", 0.6231, 0.8734, 0.0458], ["Si", 0.8726, 0.6318, 0.0384], ["Si", 0.9687, 0.2847, 0.9984], ["Si", 0.277, 0.9814, 0.0045], ["Si", 0.9771, 0.7816, 0.9962], ["Si", 0.2667, 0.4764, 0.004], ["Si", 0.4767, 0.2682, 0.0031], ["Si", 0.7615, 0.9786, 0.0036], ["Si", 0.4804, 0.7733, 0.0031], ["Si", 0.7536, 0.49, 0.9992], ["O", 0.8231, 0.9732, 0.5845], ["O", 0.0765, 0.6426, 0.6338], ["Ta", 0.0088, 0.1233, 0.6837], ["O", 0.9251, 0.8769, 0.8777], ["O", 0.3078, 0.2498, 0.9177], ["O", 0.9637, 0.1219, 0.5331], ["O", 0.086, 0.7519, 0.7197], ["O", 0.6561, 0.3092, 0.7201], ["O", 0.1393, 0.3038, 0.8101], ["Ti", 0.8322, 0.4483, 0.8161], ["O", 0.6839, 0.0277, 0.9647], ["O", 0.1759, 0.7582, 0.4614], ["O", 0.1487, 0.4425, 0.8855], ["Ta", 0.3106, 0.4198, 0.9152], ["O", 0.1936, 0.978, 0.5258], ["O", 0.1874, 0.1961, 0.5642], ["Ta", 0.9298, 0.2518, 0.8947], ["O", 0.9227, 0.1764, 0.8416], ["Ti", 0.6708, 0.9473, 0.7817], ["O", 0.2311, 0.0581, 0.9644], ["O", 0.0814, 0.2351, 0.7244], ["Ta", 0.0396, 0.8766, 0.7619], ["O", 0.4154, 0.2893, 0.7072], ["O", 0.4555, 0.6899, 0.7948], ["O", 0.2393, 0.3779, 0.7463], ["O", 0.0913, 0.1602, 0.8888], ["O", 0.9994, 0.5072, 0.8], ["O", 0.5251, 0.215, 0.5291], ["O", 0.7204, 0.713, 0.4602], ["Ti", 0.3722, 0.0787, 0.8008], ["O", 0.7072, 0.2001, 0.5893], ["O", 0.8908, 0.4066, 0.8684], ["O", 0.0552, 0.9985, 0.4645], ["O", 0.0022, 0.9722, 0.7101], ["Ti", 0.5137, 0.8915, 0.8674], ["O", 0.7052, 0.9928, 0.5094], ["O", 0.8715, 0.8782, 0.4311], ["Ti", 0.0868, 0.1493, 0.8282], ["O", 0.5346, 0.0258, 0.7959], ["O", 0.6956, 0.3438, 0.8046], ["Ta", 0.8212, 0.7563, 0.8517], ["O", 0.0027, 0.2637, 0.9502], ["O", 0.7804, 0.1962, 0.9142], ["O", 0.1717, 0.9235, 0.9012], ["Ti", 0.3801, 0.4804, 0.6314], ["O", 0.6989, 0.5244, 0.9543], ["O", 0.4529, 0.5072, 0.927], ["O", 0.491, 0.4004, 0.5967], ["O", 0.8611, 0.3873, 0.9946], ["O", 0.7697, 0.0768, 0.7695], ["O", 0.2385, 0.5541, 0.8073], ["Ti", 0.6114, 0.1235, 0.4929], ["Ti", 0.2604, 0.2027, 0.6136], ["Ta", 0.1379, 0.6108, 0.5774], ["Ta", 0.1044, 0.5552, 0.8461], ["O", 0.8963, 0.3355, 0.7703], ["Ti", 0.3083, 0.7449, 0.8185], ["O", 0.7076, 0.2199, 0.4618], ["O", 0.9985, 0.5067, 0.4752], ["O", 0.0344, 0.7494, 0.9507], ["Ta", 0.5473, 0.3666, 0.8389], ["O", 0.7702, 0.6083, 0.8127], ["O", 0.4191, 0.1587, 0.6089], ["Ta", 0.1243, 0.6147, 0.6878], ["O", 0.6278, 0.5617, 0.7431], ["O", 0.5061, 0.0489, 0.4595], ["O", 0.1212, 0.4672, 0.5461], ["Ta", 0.9412, 0.472, 0.5326], ["O", 0.3777, 0.8773, 0.9898], ["O", 0.9493, 0.6061, 0.5669], ["O", 0.3714, 0.4173, 0.8567], ["O", 0.3698, 0.8732, 0.432], ["Ta", 0.5316, 0.4238, 0.7216], ["Ti", 0.2673, 0.2228, 0.7145], ["Ti", 0.0651, 0.8003, 0.8977], ["O", 0.5507, 0.7136, 0.9646], ["O", 0.3668, 0.367, 0.9901], ["Ti", 0.7776, 0.2305, 0.7488], ["O", 0.4621, 0.4355, 0.7802], ["O", 0.298, 0.0984, 0.7506], ["O", 0.6672, 0.8265, 0.8252], ["O", 0.7333, 0.7028, 0.8951], ["O", 0.8595, 0.1894, 0.702], ["Ti", 0.1072, 0.8539, 0.5029], ["O", 0.1833, 0.8065, 0.7889], ["O", 0.217, 0.5095, 0.9578], ["O", 0.7708, 0.5068, 0.5137], ["O", 0.5307, 0.2132, 0.9606], ["O", 0.4097, 0.238, 0.8097], ["O", 0.8686, 0.8831, 0.9882], ["O", 0.3022, 0.589, 0.5978], ["O", 0.868, 0.369, 0.4308], ["Ti", 0.0608, 0.3829, 0.7569], ["O", 0.3749, 0.8961, 0.8307], ["Ti", 0.6152, 0.6849, 0.7793], ["O", 0.2647, 0.357, 0.635], ["Ti", 0.1247, 0.1262, 0.5156], ["O", 0.2512, 0.0899, 0.8428], ["O", 0.4941, 0.7469, 0.8866], ["Ti", 0.5452, 0.2468, 0.5837], ["O", 0.5311, 0.5406, 0.472], ["O", 0.9719, 0.6575, 0.8656], ["O", 0.0656, 0.0284, 0.7894], ["O", 0.9045, 0.8225, 0.7904], ["O", 0.9676, 0.1434, 0.6276], ["Ta", 0.7912, 0.8769, 0.5399], ["Ti", 0.6609, 0.6185, 0.5008], ["O", 0.1948, 0.1372, 0.6663], ["Ti", 0.8728, 0.1637, 0.5796], ["O", 0.5697, 0.2404, 0.8764], ["Ta", 0.6179, 0.1187, 0.9185], ["O", 0.6071, 0.4984, 0.8664], ["O", 0.9036, 0.3324, 0.5634], ["O", 0.43, 0.0253, 0.9026], ["O", 0.1584, 0.7465, 0.5454], ["O", 0.6509, 0.9845, 0.8836], ["O", 0.6806, 0.7388, 0.5426], ["O", 0.5079, 0.4992, 0.6715], ["O", 0.641, 0.822, 0.7465], ["O", 0.9412, 0.8336, 0.5171], ["Ta", 0.2585, 0.0795, 0.9062], ["O", 0.1972, 0.7014, 0.866], ["Ti", 0.3068, 0.3897, 0.7994], ["Ti", 0.5906, 0.6119, 0.9205], ["O", 0.0357, 0.4859, 0.7133], ["O", 0.3722, 0.3723, 0.4418], ["O", 0.2837, 0.5734, 0.6832], ["O", 0.1962, 0.2181, 0.4711]]}, "structure_after_r2scan": {"lattice_angstrom": [[10.88, 0.0, 0.0], [0.0, 10.88, 0.0], [0.0, 0.0, 32.284]], "sites_fractional": [["Si", 0.9918, 0.9708, 0.4202], ["Si", 0.2721, 0.2689, 0.4282], ["Si", 0.9762, 0.4722, 0.425], ["Si", 0.2625, 0.7734, 0.4168], ["Si", 0.4683, 0.9767, 0.4171], ["Si", 0.7682, 0.2667, 0.4159], ["Si", 0.4816, 0.4768, 0.4278], ["Si", 0.7776, 0.7704, 0.417], ["Si", 0.1289, 0.374, 0.3842], ["Si", 0.3681, 0.1296, 0.38], ["Si", 0.1255, 0.8751, 0.3737], ["Si", 0.3752, 0.6183, 0.3832], ["Si", 0.6194, 0.3775, 0.38], ["Si", 0.8829, 0.121, 0.3801], ["Si", 0.6241, 0.8744, 0.3794], ["Si", 0.8807, 0.6197, 0.3798], ["Si", 0.0051, 0.2508, 0.3386], ["Si", 0.2503, 0.005, 0.3356], ["Si", 0.9992, 0.7454, 0.3357], ["Si", 0.2488, 0.4989, 0.339], ["Si", 0.4987, 0.2493, 0.3375], ["Si", 0.7508, 0.0009, 0.3376], ["Si", 0.4986, 0.7452, 0.3384], ["Si", 0.7483, 0.5005, 0.3376], ["Si", 0.125, 0.125, 0.2949], ["Si", 0.375, 0.375, 0.2949], ["Si", 0.125, 0.625, 0.2949], ["Si", 0.375, 0.875, 0.2949], ["Si", 0.625, 0.125, 0.2949], ["Si", 0.875, 0.375, 0.2949], ["Si", 0.625, 0.625, 0.2949], ["Si", 0.875, 0.875, 0.2949], ["Si", 0.0, 0.0, 0.2528], ["Si", 0.25, 0.25, 0.2528], ["Si", 0.0, 0.5, 0.2528], ["Si", 0.25, 0.75, 0.2528], ["Si", 0.5, 0.0, 0.2528], ["Si", 0.75, 0.25, 0.2528], ["Si", 0.5, 0.5, 0.2528], ["Si", 0.75, 0.75, 0.2528], ["Si", 0.125, 0.375, 0.2106], ["Si", 0.375, 0.125, 0.2106], ["Si", 0.125, 0.875, 0.2106], ["Si", 0.375, 0.625, 0.2106], ["Si", 0.625, 0.375, 0.2106], ["Si", 0.875, 0.125, 0.2106], ["Si", 0.625, 0.875, 0.2106], ["Si", 0.875, 0.625, 0.2106], ["Si", 0.0, 0.25, 0.1685], ["Si", 0.25, 0.0, 0.1685], ["Si", 0.0, 0.75, 0.1685], ["Si", 0.25, 0.5, 0.1685], ["Si", 0.5, 0.25, 0.1685], ["Si", 0.75, 0.0, 0.1685], ["Si", 0.5, 0.75, 0.1685], ["Si", 0.75, 0.5, 0.1685], ["Si", 0.125, 0.125, 0.1264], ["Si", 0.375, 0.375, 0.1264], ["Si", 0.125, 0.625, 0.1264], ["Si", 0.375, 0.875, 0.1264], ["Si", 0.625, 0.125, 0.1264], ["Si", 0.875, 0.375, 0.1264], ["Si", 0.625, 0.625, 0.1264], ["Si", 0.875, 0.875, 0.1264], ["Si", 0.9988, 0.0047, 0.0837], ["Si", 0.2466, 0.2504, 0.0842], ["Si", 0.9987, 0.5035, 0.0831], ["Si", 0.2502, 0.7472, 0.083], ["Si", 0.504, 0.9989, 0.0853], ["Si", 0.7479, 0.2506, 0.0834], ["Si", 0.4976, 0.5046, 0.0838], ["Si", 0.7511, 0.746, 0.0843], ["Si", 0.1186, 0.3735, 0.0408], ["Si", 0.3804, 0.1266, 0.0449], ["Si", 0.1222, 0.8752, 0.0428], ["Si", 0.3784, 0.6274, 0.0378], ["Si", 0.6214, 0.3798, 0.0424], ["Si", 0.8751, 0.1303, 0.0394], ["Si", 0.6242, 0.8685, 0.0434], ["Si", 0.8763, 0.63, 0.039], ["Si", 0.966, 0.2859, 0.9964], ["Si", 0.2713, 0.9837, 0.0068], ["Si", 0.9817, 0.7788, 0.9975], ["Si", 0.2688, 0.474, 0.0021], ["Si", 0.4823, 0.2677, 0.0017], ["Si", 0.7694, 0.9735, 0.0046], ["Si", 0.4811, 0.78, 0.9958], ["Si", 0.7564, 0.492, 1.0], ["O", 0.8376, 0.9689, 0.5785], ["O", 0.1034, 0.6285, 0.6331], ["Ta", 0.0498, 0.0968, 0.6826], ["O", 0.9506, 0.8579, 0.8778], ["O", 0.315, 0.2377, 0.9174], ["O", 0.005, 0.1035, 0.5356], ["O", 0.1467, 0.7352, 0.7205], ["O", 0.6909, 0.2926, 0.7164], ["O", 0.1675, 0.2797, 0.8081], ["Ti", 0.8582, 0.4262, 0.8149], ["O", 0.6842, 0.0193, 0.9664], ["O", 0.1808, 0.7448, 0.4581], ["O", 0.173, 0.4315, 0.882], ["Ta", 0.3243, 0.4078, 0.9163], ["O", 0.2242, 0.9599, 0.5196], ["O", 0.2359, 0.1696, 0.5647], ["Ta", 0.9338, 0.2307, 0.8943], ["O", 0.9428, 0.1665, 0.8392], ["Ti", 0.6845, 0.9309, 0.7741], ["O", 0.2167, 0.0602, 0.9673], ["O", 0.1098, 0.2193, 0.7217], ["Ta", 0.1045, 0.8514, 0.7653], ["O", 0.4485, 0.256, 0.7119], ["O", 0.5026, 0.6875, 0.7929], ["O", 0.2686, 0.3602, 0.7458], ["O", 0.0955, 0.1347, 0.8907], ["O", 0.0269, 0.4839, 0.8006], ["O", 0.5623, 0.1917, 0.5333], ["O", 0.7342, 0.7106, 0.461], ["Ti", 0.393, 0.0561, 0.8037], ["O", 0.7433, 0.1934, 0.5959], ["O", 0.8969, 0.3863, 0.869], ["O", 0.067, 0.986, 0.4633], ["O", 0.0547, 0.9517, 0.7112], ["Ti", 0.5001, 0.8641, 0.895], ["O", 0.7274, 0.9774, 0.5007], ["O", 0.879, 0.8742, 0.429], ["Ti", 0.1064, 0.1298, 0.8281], ["O", 0.5372, 0.9941, 0.7824], ["O", 0.7167, 0.3315, 0.8052], ["Ta", 0.851, 0.7378, 0.8499], ["O", 0.0072, 0.2556, 0.949], ["O", 0.7888, 0.1631, 0.9117], ["O", 0.1979, 0.901, 0.9059], ["Ti", 0.4063, 0.4626, 0.6281], ["O", 0.6927, 0.5476, 0.958], ["O", 0.4649, 0.5016, 0.9277], ["O", 0.5241, 0.3898, 0.5946], ["O", 0.8572, 0.3868, 0.9874], ["O", 0.7838, 0.0615, 0.7666], ["O", 0.2696, 0.537, 0.8072], ["Ti", 0.6259, 0.1088, 0.4905], ["Ti", 0.3037, 0.1789, 0.6148], ["Ta", 0.1551, 0.5957, 0.575], ["Ta", 0.1308, 0.5507, 0.8447], ["O", 0.9204, 0.3175, 0.7677], ["Ti", 0.3766, 0.736, 0.827], ["O", 0.71, 0.2129, 0.4587], ["O", 0.0088, 0.501, 0.4731], ["O", 0.0451, 0.7389, 0.9533], ["Ta", 0.5669, 0.3453, 0.8381], ["O", 0.7978, 0.5885, 0.8111], ["O", 0.4637, 0.1409, 0.6128], ["Ta", 0.1595, 0.5996, 0.6862], ["O", 0.656, 0.539, 0.7416], ["O", 0.5054, 0.0429, 0.4606], ["O", 0.1381, 0.4552, 0.542], ["Ta", 0.9567, 0.4581, 0.5302], ["O", 0.3702, 0.8811, 0.9897], ["O", 0.967, 0.5865, 0.5675], ["O", 0.3971, 0.3972, 0.8582], ["O", 0.3705, 0.8704, 0.4305], ["Ta", 0.5593, 0.3982, 0.7224], ["Ti", 0.2965, 0.1995, 0.7172], ["Ti", 0.0858, 0.7807, 0.9002], ["O", 0.5304, 0.7588, 0.9476], ["O", 0.3691, 0.3626, 0.9863], ["Ti", 0.8113, 0.2089, 0.743], ["O", 0.4891, 0.4123, 0.7817], ["O", 0.3079, 0.0774, 0.7552], ["O", 0.7323, 0.8222, 0.8153], ["O", 0.7376, 0.6935, 0.8887], ["O", 0.8933, 0.1575, 0.6987], ["Ti", 0.1217, 0.842, 0.4998], ["O", 0.2537, 0.8135, 0.7914], ["O", 0.2238, 0.505, 0.9547], ["O", 0.7851, 0.4992, 0.5124], ["O", 0.5445, 0.2183, 0.9587], ["O", 0.4346, 0.2149, 0.8109], ["O", 0.8749, 0.8803, 0.9862], ["O", 0.3217, 0.566, 0.5939], ["O", 0.8686, 0.3686, 0.43], ["Ti", 0.0884, 0.3657, 0.7556], ["O", 0.4201, 0.8938, 0.8429], ["Ti", 0.6603, 0.6687, 0.7748], ["O", 0.2981, 0.3359, 0.6335], ["Ti", 0.1608, 0.1123, 0.5157], ["O", 0.2686, 0.0716, 0.8468], ["O", 0.4763, 0.6986, 0.8752], ["Ti", 0.5844, 0.2341, 0.5868], ["O", 0.5445, 0.5361, 0.4694], ["O", 0.9899, 0.6316, 0.8699], ["O", 0.0833, 0.0111, 0.791], ["O", 0.9883, 0.7704, 0.7953], ["O", 0.0055, 0.116, 0.6257], ["Ta", 0.8049, 0.8651, 0.5354], ["Ti", 0.6734, 0.6098, 0.5001], ["O", 0.2349, 0.1152, 0.6669], ["Ti", 0.9041, 0.1431, 0.5802], ["O", 0.588, 0.2114, 0.8733], ["Ta", 0.6167, 0.103, 0.9202], ["O", 0.6259, 0.4748, 0.8699], ["O", 0.9229, 0.3123, 0.5577], ["O", 0.4361, 0.0184, 0.9162], ["O", 0.1728, 0.7323, 0.5435], ["O", 0.638, 0.9479, 0.8884], ["O", 0.6942, 0.7304, 0.5421], ["O", 0.5296, 0.4649, 0.6721], ["O", 0.678, 0.7992, 0.7395], ["O", 0.9548, 0.8173, 0.5144], ["Ta", 0.2544, 0.0694, 0.9098], ["O", 0.2145, 0.6954, 0.8648], ["Ti", 0.3261, 0.3726, 0.8006], ["Ti", 0.5995, 0.5955, 0.9133], ["O", 0.0699, 0.4737, 0.7134], ["O", 0.3806, 0.3697, 0.4404], ["O", 0.3157, 0.5537, 0.6782], ["O", 0.2141, 0.2095, 0.4701]]}, "definitions": "The barrier for holes is the channel's valence edge less the insulator's, and that for electrons is the insulator's conduction edge less the channel's. By our own rule, the glass's valence edge passes over one filled level for every 20 anions, which in oxides usually puts it 0.2 to 0.7 eV under the highest, and with nitrogen can put it further. Its conduction edge passes over up to as many empty levels that are spread over fewer than ten atoms.", "notes_on_the_results": {"why_null": "Most of this design's stacks have no gap, so charge can cross their interfaces and pin the line-up. The mean barriers are left null, as are those of each stack with no gap."}, "run_times": ["r²SCAN and HSE06 on the channel's crystal in our DFT code (8 atoms): 26 s on 16 vCPUs (Intel Xeon).", "melt, quench and vibrations of the glass with PET-MAD, 6 runs (96 atoms): 2,387 to 5,076 s each on 4 vCPUs (AMD EPYC).", "r²SCAN relaxation of the glass in our DFT code, 6 runs (96 atoms): 138 to 1,057 s each on 16 vCPUs (AMD EPYC, Intel Xeon).", "levels of the glass in our DFT code, once with HSE06 and twice with dielectric-dependent PBE0, 6 runs (96 atoms): 223 to 655 s each on 16 vCPUs (AMD EPYC, Intel Xeon).", "melt and quench of the insulator on the channel with PET-MAD, 10 runs (216 atoms): 521 to 1,185 s each on 16 vCPUs (AMD EPYC, Intel Xeon).", "r²SCAN relaxation of the stack in our DFT code, 10 runs (216 atoms): 152 to 399 s each on 16 vCPUs (AMD EPYC, Intel Xeon)."]}